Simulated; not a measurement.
{"formula": "Y8In2Ga", "space_group": "C2/m", "property": "magnetic ordering temperature, exchange couplings and magnons", "method": {"name": "r²SCAN linear response, with a classical Monte Carlo", "program": "The DFT code and UppASD 6.0.2"}, "notes": ["The spins are turned slightly, with all the electrons free to relax, and the energy is mapped on E = −Σ J e·e over pairs of unit vectors, so a positive J favours parallel spins.", "The response is on a k-mesh of 360 points, with 122 empty bands and a smearing of 0.1 eV.", "The model leaves out anisotropy, which can hold a collinear order against a small gain.", "The Curie–Weiss temperature is much rougher than an ordering temperature, and can have the wrong sign where couplings compete.", "A coupling's neighbours are the number of such pairs that an atom of its first site has, on average.", "An element's sites are numbered as they come in the structure."], "caution": "Some of these results are doubtful; see the notes after them.", "structure": {"cell": {"a": 19.11, "b": 5.175, "c": 6.765, "beta": 106.86}, "sites": [["Y", "4i", 0.0907, 0, 0.4574], ["Y", "4i", 0.1536, 0, 0.9869], ["Y", "4i", 0.2885, 0, 0.6844], ["Y", "4i", 0.4812, 0, 0.2202], ["In", "4i", 0.3218, 0, 0.2573], ["Ga", "2a", 0, 0, 0]], "relaxed_in": "r²SCAN", "starting_structure": "a calculated one from the Alexandria database"}, "values": {"curie_temperature_K": null, "mean_field_temperature_K": null, "curie_weiss_temperature_K": 69, "model_keeps_the_order": false, "magnon_bandwidth_meV": null, "mean_spins_with_what_they_induce_μB": {"Y1": 0.25, "Y2": 0.14, "Y4": 0.28}, "chief_couplings": [{"pair": "Y4–Y4", "distance_Å": 3.26, "neighbours": 1, "J_meV": 1.62}, {"pair": "Y4–Y4", "distance_Å": 3.64, "neighbours": 1, "J_meV": 6.73}, {"pair": "Y1–Y4", "distance_Å": 3.42, "neighbours": 2, "J_meV": 2.97}, {"pair": "Y1–Y4", "distance_Å": 3.88, "neighbours": 2, "J_meV": 3.45}, {"pair": "Y1–Y4", "distance_Å": 8.08, "neighbours": 2, "J_meV": -0.72}, {"pair": "Y1–Y4", "distance_Å": 8.08, "neighbours": 1, "J_meV": 0.33}, {"pair": "Y1–Y2", "distance_Å": 3.43, "neighbours": 1, "J_meV": -0.2}, {"pair": "Y1–Y2", "distance_Å": 4.76, "neighbours": 1, "J_meV": -1.79}, {"pair": "Y2–Y4", "distance_Å": 3.63, "neighbours": 2, "J_meV": 0.48}, {"pair": "Y1–Y1", "distance_Å": 3.68, "neighbours": 1, "J_meV": 6.36}, {"pair": "Y1–Y1", "distance_Å": 6.15, "neighbours": 1, "J_meV": 2.07}]}, "ground_state": {"method": "r²SCAN", "program": "dft", "energy_above_hull_meV_per_atom": 78, "magnetic_order": "ferromagnetic", "kind_of_order_is_decided_in_this_method": false}, "notes_on_the_results": {"notes": ["No d or f shell in it has a moment of over 0.25 μB, so the model takes the atoms with the largest moments for its spins. Such moments needn't act as rigid spins, so its temperatures may be far off.", "In this calculation it is a metal.", "All of one atom's couplings add up to: Y1 +19.3, Y2 +0.44, Y4 +20.7 meV. The model fades them out between 7 and 14 Å, and each sum is of the faded ones, though the chief couplings are given whole.", "Cooled in UppASD, the model ends in a spiral with a period of about 4.7 Å, 5.1 meV per spin below this order. That gain is 43.1% of the cooled state's energy. In that state the Y1–Y2 pairs at 4.76 Å that are parallel in this order have a mean cosine of −1.00, and the Y1–Y4 pairs at 8.08 Å that are parallel in this order have a mean cosine of −0.71.", "In a classical Monte Carlo (UppASD) the cooled state orders at 75 K, against 112 K in mean field. Since that state isn't the collinear order that was calculated, neither of its temperatures is given as a value. Couplings from small turns may not hold so far from the calculated order, so they suggest only that turning some spins would lower it. Moments this small change their size as they turn, which the model leaves out, so the temperatures may be wrong by a factor of two or more.", "The remaining notes are on the crystal's structure and ground state.", "The magnetic order is undecided, since the lowest states are too close to rank with confidence. DFT often gives a metal weak moments that the real one lacks, so this one's may not be real."]}, "run_times": {"this_property": ["r²SCAN single point (11 atoms, 48 k-points, spin-polarised, light settings): 21 s on 4 vCPUs (AMD EPYC).", "r²SCAN single point with exchange couplings (11 atoms, 360 k-points, spin-polarised): 1.8 h on 16 vCPUs (AMD EPYC).", "UppASD, classical Heisenberg Monte Carlo temperature scan with the model's ground state (6 spins and 664 couplings per cell, supercells of some thousands of spins): 50 s on 16 vCPUs (AMD EPYC).", "Together these used 28 vCPU-hours."]}}